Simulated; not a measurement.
{"material": "amorphous Mo₄₄B₄₀N₁₀W₆", "nominal_atomic_percent": {"B": 40.0, "Mo": 44.0, "N": 10.0, "W": 6.0}, "how_its_cells_were_made": "The learned potential PET-MAD-S 1.6 cooled 6 melts of about 100 atoms (starting temperature 3300 to 3700 K) at 91 to 100 K/ps, with its pressure corrected to DFT's, to 45% of their starting temperature, and then to 300 K in a few ps. VASP, in r²SCAN at one k-point, without spin, then relaxed each glass's atoms and volume at 0 K. Springs keep nitrogen atoms from pairing while a cell is hot, so a real melt might lose that nitrogen as gas. So fast a quench leaves more disorder than a real glass has, and the composition may really crystallise or unmix.", "cells": 6, "density": {"method": "The volume that VASP's r²SCAN gave after the learned potential's quench.", "known_error": "Against 31 measured amorphous metals it was 3% high on average, and its root-mean-square error in a change was 9%.", "g_per_cm3": 8.86}, "resistivity": {"method": "Calculated by the Kubo–Greenwood formula, in r²SCAN without spin, by our plane-wave PAW DFT code, at 500 eV on a shifted 3×3×3 mesh. The formula's delta function is broadened to a half-width of 0.1 eV at 1/e of its height. The cells' conductivities are averaged over the axes and then over the cells. The structure is VASP's relaxed one, with no thermal motion, so the temperature enters only by the Fermi function. Spin–orbit coupling, localisation beyond the cell, and a real sample's impurities, voids and surfaces are left out.", "known_error": "It narrowly missed our bar on 93 measured amorphous metals with under 40% of Mn, Fe and Co. It was about 10% low on average, and the root-mean-square error of the logarithm was 26% (32% among films), against 53% for one constant. By a split made afterwards, the 71 that are based on transition metals give 21% against 28%, with 83% of clearly different pairs in the right order, where our bar is 85%. All ten that measure over 300 µΩ cm came out at 0.4 to 0.7 of that. Only one of the 93 held nitrogen, and none was a boride or phosphide of an early transition metal.", "numerical_tests": "In tests on other cells, a 4×4×4 mesh moved seven resistivities by −2 to +7%. In PBEsol, 200 atoms moved three glasses' by about 1%, and raised a better conductor's by 19%. Our own sum on VASP's matrix elements agreed within 3% in three cells, in r²SCAN and PBEsol.", "cautions": ["Some of these results are doubtful; see the notes after them."], "at_300_k_microohm_cm": 168.0, "its_standard_error_over_the_cells": 6.0, "by_cell_microohm_cm": {"1": 161.0, "2": 168.0, "3": 183.0, "4": 188.0, "5": 153.0, "6": 162.0}, "at_other_broadenings_microohm_cm": {"0.05 eV": 182.0, "0.2 eV": 164.0, "0.4 eV": 157.0}, "notes_on_the_results": {"cautions": ["In cells 1, 2, 3 and 4, the program found no broadening at which the conductivity is level at 300 K.", "Among the checked alloys that were calculated at 100 to 200 µΩ cm, one constant did as well as this method (22%), so a small difference from another such alloy may not be real."]}}, "thermal_conductivity": {"method": "The electrons' part is from the same Kubo–Greenwood sums, in r²SCAN without spin, by our plane-wave PAW DFT code. The vibrations' part is by the harmonic theory of Allen and Feldman, in r²SCAN without spin, by our plane-wave PAW DFT code. That relaxed the atoms of cells 1 and 2 again, and found the force constants by perturbation theory, at 500 eV and Γ with the levels smeared by 0.2 eV. They were interpolated to 4×4×4 wavevectors, and the theory's delta function was given a standard deviation of 0.93 to 0.94 meV. The structure is frozen at every temperature. Anharmonicity and the long free paths of sound waves are left out.", "known_error": "It failed our check on 17 totals from laboratories, with a root-mean-square error of the logarithm of 44%, against 42% for a guess from one resistivity for all. Without one paper's three Fe–Sn films, whose values are indirect, those are 27 and 39%. By a split made afterwards, the seven non-magnetic ones, all bulk glasses of Zr or Pd, give 9 and 15%, but are too few to judge by. The electrons' part has the resistivity's error. In five non-magnetic glasses the vibrations' part was 0.4 to 0.8 of what the measured total leaves after the Wiedemann–Franz law. Only room temperature was compared.", "total_at_300_k_w_per_m_k": 5.0, "electrons_part_at_300_k_w_per_m_k": 4.38, "their_lorenz_number_v2_per_k2": 2.46e-08, "vibrations_part_at_300_k_w_per_m_k": 0.62, "total_by_temperature_w_per_m_k": {"100 K": 1.87, "150 K": 2.7, "200 K": 3.49, "250 K": 4.25, "300 K": 5.0, "400 K": 6.5, "500 K": 8.0, "600 K": 9.51}}, "thermopower": {"method": "The same Kubo–Greenwood sums, in r²SCAN without spin, by our plane-wave PAW DFT code.", "known_error": "It isn't converged in the mesh or the broadening, and halving or doubling that flipped its sign in about a third of 270 alloys. In three papers' nine glasses, eight of them based on Ca or Ga, its sign was right, and its root-mean-square error was 4 µV/K, against 6 for guessing zero. It didn't follow their changes with composition.", "at_300_k_microvolt_per_k": -2.6, "its_standard_error_over_the_cells": 2.0, "at_other_broadenings_microvolt_per_k": {"0.05 eV": 1.9, "0.2 eV": -2.4}}, "density_of_states": {"method": "Our sums over the same levels, in r²SCAN without spin, by our plane-wave PAW DFT code, each broadened by exp(−x²/s²) with s = 0.15 eV, and counting both spins.", "known_error": "It wasn't checked against measurements. A measured Sommerfeld coefficient is larger than the bare one, by the electrons' coupling to vibrations and spins.", "at_the_fermi_level_per_ev_and_atom": 0.42, "bare_sommerfeld_coefficient_mj_per_k2_and_mole_of_atoms": 0.99, "by_depth_below_the_fermi_level_per_ev_and_atom": {"0.5 eV": 0.44, "1 eV": 0.44, "1.5 eV": 0.5, "2 eV": 0.56, "2.5 eV": 0.59, "3 eV": 0.62, "3.5 eV": 0.64, "4 eV": 0.64, "4.5 eV": 0.57, "5 eV": 0.52, "5.5 eV": 0.45, "6 eV": 0.39, "6.5 eV": 0.4, "7 eV": 0.39, "7.5 eV": 0.32, "8 eV": 0.22}}, "thermodynamics": {"method": "Our harmonic sums over the modes of cells 1 and 2, in r²SCAN without spin, by our plane-wave PAW DFT code, at constant volume and with no part for electrons or spins.", "known_error": "They weren't checked against measurements. They leave out anharmonicity, expansion, the glass transition and the configurational entropy.", "heat_capacity_j_per_g_k": {"100 K": 0.14, "150 K": 0.206, "200 K": 0.256, "250 K": 0.293, "300 K": 0.321, "400 K": 0.357, "500 K": 0.377, "600 K": 0.39}, "vibrational_entropy_at_300_k_j_per_k_and_mole_of_atoms": 20.0, "zero_point_energy_mev_per_atom": 67.8}, "run_times": ["r²SCAN ground state and Kubo–Greenwood sums in our DFT code, 6 runs (100 atoms): 91 to 112 s each on 16 vCPUs (AMD EPYC).", "r²SCAN relaxation, perturbation theory and Allen–Feldman sums in our DFT code, 2 runs (100 atoms): 323 to 346 s each on 16 vCPUs (AMD EPYC)."]}